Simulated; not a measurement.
{"formula": "KCa4(BO3)3", "space_group": "Ama2", "property": "Seebeck coefficient against doping and temperature", "of": {"carriers": "electrons"}, "method": {"name": "Boltzmann equation at a constant relaxation time, on r²SCAN's bands with spin–orbit coupling", "program": "The DFT code and BoltzTraP2 26.3.1", "known_error": "In our only tests with gaps over 1 eV in r²SCAN, on three oxides and TiCoSb, whose gaps reach 2.2 eV, it fell short of all 14 measured coefficients, typically by a third. Our checks add no k-points between the lines that a note describes, so a value can occasionally be off by several times what they show, above all where many bands cross near an edge, as in a supercell."}, "notes": ["Each mass is that of one parabolic band with as many electrons and the same conductivity or Seebeck coefficient.", "The values without an axis are for grains of all orientations side by side.", "While one sign of carrier conducts, the coefficient depends on how the relaxation time changes with energy, and not on its length. The second set of values has scattering in proportion to the density of states, which in doped crystals missed measurements by more, nearly always falling short, and sometimes had the wrong sign.", "Doping only moves the Fermi level in the static crystal's bands, which is crude at 10²¹ per cm³. Phonon drag and polarons are left out, and whether the crystal can be so doped or so heated isn't calculated.", "The remaining notes are on the crystal's structure and ground state.", "The gap in r²SCAN is typically 20 to 30% too narrow, by our tests."], "values": {"net_doping_per_cm3": [1e+18, 1e+19, 1e+20, 1e+21], "seebeck_coefficient_microvolt_per_K": {"300 K": [-418, -226, -77, -45], "600 K": [-514, -319, -146, -67], "900 K": [-585, -388, -208, -89]}, "seebeck_coefficient_with_scattering_by_density_of_states_microvolt_per_K": {"300 K": [-372, -184, -49, 32], "600 K": [-458, -263, -89, 38], "900 K": [-511, -314, -128, 17]}, "seebeck_coefficient_by_axis_microvolt_per_K": {"a": {"300 K": [-419, -227, -78, -34], "600 K": [-513, -317, -142, null], "900 K": [-577, -380, -197, null]}, "b": {"300 K": [-419, -227, -77, -53], "600 K": [-517, -322, -151, -76], "900 K": [-592, -396, -217, -98]}, "c": {"300 K": [-416, -224, -76, -44], "600 K": [-512, -317, -145, -68], "900 K": [-584, -388, -208, -92]}}, "conductivity_over_relaxation_time_1e18_per_ohm_m_s": {"300 K": [0.049, 0.49, 4.7, 28], "600 K": [0.046, 0.46, 4.3, 25], "900 K": [0.04, 0.4, 3.7, 23]}, "conductivity_over_relaxation_time_by_axis_1e18_per_ohm_m_s": {"a": {"300 K": [0.051, 0.5, 4.8, 24], "600 K": [0.048, 0.48, 4.5, 22], "900 K": [0.041, 0.4, 3.7, 20]}, "b": {"300 K": [0.055, 0.55, 5.2, 36], "600 K": [0.052, 0.52, 4.9, 32], "900 K": [0.046, 0.46, 4.3, 29]}, "c": {"300 K": [0.043, 0.42, 3.9, 23], "600 K": [0.04, 0.39, 3.6, 21], "900 K": [0.034, 0.34, 3.1, 19]}}, "fermi_level_above_the_conduction_band_bottom_eV": {"300 K": [-0.06, 0.01, 0.13, 0.38], "600 K": [-0.18, -0.05, 0.11, 0.36], "900 K": [-0.33, -0.15, 0.06, 0.34]}, "conductivity_mass_in_electron_masses": {"300 K": [0.57, 0.57, 0.61, 1.0], "600 K": [0.61, 0.61, 0.65, 1.1], "900 K": [0.7, 0.71, 0.76, 1.2]}, "seebeck_mass_in_electron_masses": {"300 K": [0.56, 0.56, 0.58, 1.5], "600 K": [0.59, 0.59, 0.63, 1.2], "900 K": [0.68, 0.68, 0.74, 1.0]}, "highest_power_factor_over_relaxation_time_1e10_W_per_m_K2_s": {"300 K": 6.0, "600 K": 13, "900 K": 20}, "doping_at_that_power_factor_per_cm3": {"300 K": 8e+20, "600 K": 7e+20, "900 K": 5e+20}, "seebeck_coefficient_at_that_power_factor_microvolt_per_K": {"300 K": -50, "600 K": -80, "900 K": -120}, "with_a_coefficient_of_at_least_100_microvolt_per_K": {"highest_power_factor_over_relaxation_time_1e10_W_per_m_K2_s": {"300 K": 3.1, "600 K": 11}, "doping_at_that_power_factor_per_cm3": {"300 K": 4e+19, "600 K": 3e+20}, "seebeck_coefficient_at_that_power_factor_microvolt_per_K": {"300 K": -129, "600 K": -100}}, "gap_of_these_bands_eV": 5.42}, "structure": {"cell": {"a": 10.602, "b": 11.477, "c": 6.508}, "sites": [["K", "4b", 0.25, 0.0812, 0.0005], ["Ca", "4a", 0, 0, 0.469], ["Ca", "4b", 0.25, 0.3468, 0.2413], ["Ca", "8c", 0.0288, 0.2866, 0.6102], ["B", "4a", 0, 0, 0.8963], ["B", "4b", 0.25, 0.1211, 0.4438], ["B", "4b", 0.25, 0.3267, 0.8184], ["O", "4a", 0, 0, 0.1063], ["O", "4b", 0.25, 0.0342, 0.586], ["O", "4b", 0.25, 0.3523, 0.6134], ["O", "8c", 0.0264, 0.3983, 0.2909], ["O", "8c", 0.1376, 0.1657, 0.3636], ["O", "8c", 0.1379, 0.3087, 0.924]], "relaxed_in": "r²SCAN", "starting_structure": "a measured one from the Crystallography Open Database"}, "ground_state": {"method": "r²SCAN", "program": "dft", "energy_above_hull_meV_per_atom": 0, "magnetic_order": "none"}, "notes_on_the_results": {"notes": ["The bands have a gap of 5.42 eV, against a gap of 5.42 eV without spin–orbit coupling.", "Within 0.3 eV of their bottom, the conduction bands have minima at Γ (one valley).", "The sums count the calculated bands' states within 1.2 eV of the band edges, with BoltzTraP2's limit on the Fermi function's argument (fd._FD_XMAX) set to 60. For the second set, our script finds the mean squared velocity at each energy in bins of 0.005 meV, on up to eight randomly shifted k-meshes.", "BoltzTraP2 interpolated the bands from 195 k-points that symmetry leaves distinct, and misses further points near the edges by about 1 meV. The crystal's lattice planes lie up to 10.6 Å apart, so each k-point near a band edge was put on a line of 12 across the zone, at right angles to those planes. As a check, the sums were repeated with lines of half as many, and with a Fourier series that is smoother from one line to the next, each time with other random shifts. That changes the given tables of Seebeck coefficients and conductivities by 5% or less, with a coefficient's size taken as at least 86 μV/K and at most 500. Any that it changes by over 5%, or doesn't give, is null, as is an axis's coefficient wherever its conductivity is. So is any mass or power factor that rests on one, or itself changes by over 10%, or whose best doping isn't settled.", "The highest power factor is sought among the dopings of 10¹⁷ to 10²¹ per cm³ that give the coefficient the carriers' own sign, and leave the Fermi level within 0.5 eV of the gap. At 300 and 600 K its coefficient is under 100 μV/K in size, so the carriers' own conduction of heat would leave a poor thermoelectric."]}, "run_times": {"this_property": ["r²SCAN+SOC single point with band energies, 3 runs (34 atoms, 24 k-points): from 38 s (bands at 9 k-points) to 3.3 min (bands at 66 k-points) on 16 vCPUs (Intel Xeon), summing to 5.6 min.", "r²SCAN+SOC single point with band energies (34 atoms, 24 k-points, bands at 132 k-points): 10 min on 16 vCPUs (Intel Xeon).", "BoltzTraP2, band interpolation and Boltzmann transport, 3 runs (34 atoms, 38 bands): from 68 s (195 irreducible k-points) to 75 s (112 irreducible k-points) on 4 vCPUs (Intel Xeon), summing to 3.6 min.", "BoltzTraP2, band interpolation and search for valleys (34 atoms, 38 bands, 69 irreducible k-points): 2 s on 4 vCPUs (AMD EPYC).", "Together these used 4.5 vCPU-hours."]}}